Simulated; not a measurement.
{"property": "XPS core-level shifts at a defect", "host": "wurtzite GaN", "formula": "GaN", "space_group": "P6_3mc", "defect": "B on a site of Ga next to an interstitial H", "symbol": "B_Ga–H_i(+1)", "charge": 1, "series": ["Core-level shifts of B in wurtzite GaN", "Core-level shifts of the host's atoms around a guest on a site of Ga next to an interstitial H in wurtzite GaN"], "method": "Every value is calculated by DFT, and not measured, in the plane-wave PAW program VASP 6.6.1. The cell has 156 sites, on a lattice from r²SCAN in our DFT code, with one mean-value k-point, a cutoff of 410 eV, a finer grid for the density than usual and the PAW files B_GW, Ga_d_GW, H and N. The start is the lowest state of this charge in an earlier search of many sites, shapes and spins, in r²SCAN and HSE06. Its relaxation is in the meta-GGA r²SCAN, as a closed shell. That state's bonds, charges and core levels are used to choose at most three atoms, within 5.5 Å of the defect. On that structure, r²SCAN, the screened hybrid HSE06 and the GGA PBEsol give each one's binding energy as the difference of two total energies (ΔSCF), without and with a whole core hole. Its electron leaves the cell, the valence electrons relax, and the atoms and the other core electrons are held. The hole has no spin, and there is no spin–orbit coupling. Such an energy holds a constant of the PAW file, so only its shift is given, from a reference in the same supercell. Our own code aligns each cell with the perfect one by its far atoms' core levels, and takes out the potential of a charged defect's images, as Kumagai and Oba's point charges (Phys. Rev. B 89, 195205) in the crystal's calculated static permittivity. Bader charges are from critic2, with the smooth valence density summed in the whole density's basins, so they can differ from all-electron ones. The warm-ups start from neutral atoms' density, which in a charged cell draws a harmless warning from VASP's mixer (BRMIX).", "definitions": "A positive shift is to a higher binding energy. It's that between two peaks of one sample, with one Fermi level, in the limit of few defects. A defect that moves the Fermi level also moves all the peaks together, which isn't counted. A charged defect's own potential is counted, with no screening by free carriers or by a nearby defect of the other sign. The initial-state part is from the Kohn–Sham core level in the ground state, and the screening part is the rest, which is negative where the electrons screen the hole better than at the reference. The final state is the one that an SCF with a closed shell reached, and there are no satellites, widths or intensities. Few atoms lie beside a dilute defect, so a shift doesn't show that its peak could be seen. A small v is a vacancy.", "lab_check": "This method missed its lab check, whose mark was a mean miss of 25%. On 36 shifts of a host's atom with one or two known bonds changed, r²SCAN's mean miss was 0.63 eV, or 56% of the measured shifts' mean size (59% in HSE06 and 52% in PBEsol). Of the 34 that were measured at 0.3 eV or more, it gave 33 the right sign and 1 almost no shift, but it gave the smaller shift of Si–H in silicon the wrong sign. All are lines of O, C, Si, Ge or As, so no metal's line was checked, and none was measured at a lone defect in a bulk crystal. They are of the same bond at a surface, at an interface or in a film, where its strain, screening and charge differ. Our shift was too large in 13 of the 14 where our defect was charged (mostly O–H), and too small in 15 of the 22 where it was neutral. On 6 shifts between two forms of a guest, mostly in heavily doped or implanted samples, r²SCAN's mean miss was 2.55 eV (89%), with every sign right. Most of that miss is from two shifts in SiO₂ between forms of opposite charge, which it made about 2.5 times too large.", "known_error": "In our tests in r²SCAN, a cell about twice as large moved 35 shifts at 16 charged defects by a mean 0.02 eV (1.5% of their mean size) and at most 0.08, and 12 shifts at 6 neutral ones by a mean 0.04 eV (6%) and at most 0.15, at a deep defect in silicon. A cutoff of 600 eV with harder PAW files for the light elements moved 20 shifts by a mean 0.01 eV (0.7%). Like atoms' core levels in the perfect cells differ by up to 0.04 eV, and mostly by under 0.01, so a shift of under 0.1 eV means little. Searching 61 defects again, with three times the random moves, found a lower state at 7 of their 183 stable charges (4%).", "notes": ["H has no core level.", "In our test on one pair of gas molecules, the frozen core of this PAW file for B made the B 1s shift 7% larger than all-electron ΔSCF's in PySCF."], "lines": [{"line": "B 1s", "atom": "B1", "which": "the defect's own B", "neighbours_in_r²SCAN": "3 N at 1.52 Å", "Bader_charge_in_r²SCAN_e": 2.16, "against": "the line of B_Ga(0) in the same crystal", "shift_eV": {"r²SCAN": 0.34, "HSE06": 0.43, "PBEsol": 0.25}, "agreement_between_methods": "The three methods agree on the sign. They span 0.18 eV, or 53% of their mean size.", "parts_in_r²SCAN_eV": {"initial_state": 0.31, "screening": 0.03}, "alignment_and_images_included_in_r²SCAN_eV": 0.34, "reference_sites_in_r²SCAN": [{"neighbours": "4 N at 1.66 to 1.68 Å", "Bader_charge_e": 2.17}]}, {"line": "N 1s", "atom": "N3", "which": "an N that is bonded to H, and is on or near a site of its own, 1.0 Å from the nearest part of the defect", "neighbours_in_r²SCAN": "1 H at 1.01 Å and 3 Ga at 1.94 to 1.95 Å", "Bader_charge_in_r²SCAN_e": -1.48, "against": "the line of N in the perfect crystal", "shift_eV": {"r²SCAN": 1.06, "HSE06": 1.05, "PBEsol": 0.94}, "agreement_between_methods": "The three methods agree on the sign. They span 0.12 eV, or 12% of their mean size.", "parts_in_r²SCAN_eV": {"initial_state": 0.63, "screening": 0.43}, "alignment_and_images_included_in_r²SCAN_eV": 0.28, "reference_sites_in_r²SCAN": [{"neighbours": "4 Ga at 1.95 Å", "Bader_charge_e": -1.61}]}, {"line": "N 1s", "atom": "N4", "which": "of the N at and around the defect, the one with the largest initial-state shift, which is on or near a site of its own, 1.5 Å from the nearest part of the defect", "neighbours_in_r²SCAN": "1 B at 1.52 Å and 3 Ga at 2.03 to 2.05 Å", "Bader_charge_in_r²SCAN_e": -1.82, "against": "the line of N in the perfect crystal", "shift_eV": {"r²SCAN": 0.98, "HSE06": 0.99, "PBEsol": 0.93}, "agreement_between_methods": "The three methods agree on the sign. They span 0.06 eV, or 6% of their mean size.", "parts_in_r²SCAN_eV": {"initial_state": 0.94, "screening": 0.04}, "alignment_and_images_included_in_r²SCAN_eV": 0.28, "reference_sites_in_r²SCAN": [{"neighbours": "4 Ga at 1.95 Å", "Bader_charge_e": -1.61}]}], "structure_in_r²SCAN": {"shape": "One B lies 0.62 Å from a 4-fold site of Ga, with 3 N at 1.52 Å and 1 H at 1.82 Å. One H lies between the sites, with 1 N at 1.01 Å. Those two atoms are 1.82 Å apart.", "largest_force_eV_per_Å": 0.02, "triplet_above_the_closed_shell_at_this_structure_and_k_point_eV": 3.13, "nearest_and_most_shifted_atoms": {"columns": "atom, x, y and z (Å from the defect's middle), Bader charge (e), and initial-state shift (eV; B 1s, Ga 2p and N 1s) from its own site in the perfect crystal, or for one of the defect's own atoms from its reference", "rows": ["B1 -0.731 -0.429 0.328 +2.16 +0.31", "H2 0.731 0.429 -0.327 +0.36 –", "N3 1.574 0.909 -0.623 -1.48 +0.63", "N4 -1.646 0.566 -0.376 -1.82 +0.94", "N5 -0.328 -1.720 -0.376 -1.82 +0.94", "N6 -0.355 -0.211 1.789 -1.82 +0.88", "Ga7 1.421 0.815 -2.564 +1.63 +0.33", "Ga8 1.403 2.701 0.101 +1.63 +0.36", "Ga9 3.038 -0.136 0.102 +1.63 +0.35", "Ga10 -3.456 -0.187 0.150 +1.61 +0.58", "Ga11 -1.883 -2.915 0.148 +1.61 +0.58", "Ga12 -0.254 -2.002 2.683 +1.61 +0.49", "Ga13 -1.856 0.768 2.686 +1.61 +0.49", "N14 -0.189 -0.114 -3.111 -1.60 +0.38", "Ga15 1.323 0.759 2.601 +1.61 +0.75", "Ga16 -0.249 -1.908 -2.413 +1.61 +0.58", "Ga17 1.328 -2.811 0.145 +1.61 +0.60", "Ga18 -1.769 2.547 0.150 +1.61 +0.60"]}, "references": {"B_Ga(0)": "One B lies on a 4-fold site of Ga, with 4 N at 1.66 to 1.68 Å."}, "primitive_cell_Å": ["3.1839 0.0000 0.0000", "-1.5920 2.7574 0.0000", "0.0000 0.0000 5.1846"], "supercell_matrix": [[3, -1, 1], [-2, -3, 2], [1, -2, -2]], "nearest_image_Å": 12.6}, "run_times": ["r²SCAN relaxation in VASP, with core levels and a triplet's single point, 2 runs (156 to 157 atoms): 723 to 773 s each on 16 vCPUs (AMD EPYC).", "r²SCAN relaxation of the perfect cell in VASP, with core levels (156 atoms): 701 s on 16 vCPUs (AMD EPYC).", "r²SCAN single point in VASP, and its Bader charges in critic2, 3 runs (156 to 157 atoms): 518 to 694 s each on 16 vCPUs (AMD EPYC).", "r²SCAN single points without a core hole and with each, in VASP, from a semilocal warm-up, 3 runs (156 to 157 atoms): 958 to 2,472 s each on 16 vCPUs (AMD EPYC).", "HSE06 single point without a core hole, in VASP, from a semilocal warm-up, 3 runs (156 to 157 atoms): 2,695 to 3,015 s each on 16 vCPUs (AMD EPYC, Intel Xeon).", "HSE06 single point with a core hole, in VASP, from a semilocal warm-up, 5 runs (156 to 157 atoms): 1,786 to 3,269 s each on 16 vCPUs (AMD EPYC, Intel Xeon).", "PBEsol single points without a core hole and with each, in VASP, from a semilocal warm-up, 3 runs (156 to 157 atoms): 486 to 1,755 s each on 16 vCPUs (AMD EPYC).", "PBEsol single point without a core hole, in VASP, from a semilocal warm-up (156 atoms): 181 s on 16 vCPUs (Intel Xeon)."]}